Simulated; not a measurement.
{"formula": "NaLiSO4", "space_group": "P31c", "property": "spontaneous polarisation and its reversal", "method": {"name": "r²SCAN, by the Berry phase along a path from a relaxed non-polar structure, at 0 K", "program": "The DFT code, with our own scripts for that structure, the path, the branch and the barrier", "known_error": "No measurement tests this route's polarisation, but those of 22 ferroelectric phases were typically 28% from the measured ones in our tests."}, "notes": ["The polarisation by this route is the change from the reference, a non-polar structure halfway to the reversed crystal, on the one branch that the Berry phase follows over 7 points of a path from there to the crystal, which are interpolated and not relaxed. It is the charge that this route carries, and one that moves other atoms, or turns whole molecules, can give another size or the opposite sign.", "The reference was relaxed with its symmetry held, and is given with its own axes, origin and order of sites.", "The shifts of the crystal's sites run from the reference to the crystal, and are measured from the mean of the O atoms.", "The reference is the top of the path. Another route could be easier.", "The ideal field comes from the path's steepest slope of the energy against the polarisation, with the whole crystal turning over at once. Real crystals switch at far lower fields, by moving the walls between domains, if they don't break down first.", "References were sought only in the crystal's primitive cell. An antipolar order that needs a larger cell wasn't tried, and could lie far lower, even below the crystal.", "The remaining notes are on the crystal's structure and ground state.", "The gap in r²SCAN is typically 20 to 30% too narrow, by our tests."], "caution": "Some of these results are doubtful; see the notes after them.", "values": {"spontaneous_polarisation_μC_per_cm2": null, "switching_barrier_upper_bound_meV_per_atom": 171, "polar_well_depth_upper_bound_meV_per_atom": 171, "ideal_switching_field_upper_bound_MV_per_cm": 107, "polarisation_by_this_route_μC_per_cm2": 37.0, "its_components_along_the_axes_μC_per_cm2": {"c": -37.0}, "quanta_between_branches_μC_per_cm2": {"c": 32.1}, "shifts_along_the_polarisation_Å": {"Na": 0.23, "Li": 0.44, "S1": 0.35, "S2": 0.17, "S3": 0.09, "O1": -0.6, "O2": 0.12, "O3": 0.15, "O4": -0.14, "O5": 0.06, "O6": 0.19}, "reference_band_gap_eV": 3.38, "reference_energy_above_the_crystal_meV_per_atom": 171, "reference_structure": {"space_group": "P-62c", "cell": {"a": 7.771, "c": 9.468}, "sites": [["Na", "6h", 0.017, 0.4684, 0.25], ["Li", "6g", 0.7691, 0, 0], ["S", "2b", 0, 0, 0.25], ["S", "4f", "1/3", "2/3", 0.5383], ["O", "2a", 0, 0, 0], ["O", "4f", "1/3", "2/3", 0.1173], ["O", "6h", 0.1028, 0.8879, 0.25], ["O", "12i", 0.1965, 0.732, 0.5927]]}}, "structure": {"cell": {"a": 7.597, "c": 9.835}, "sites": [["Na", "6c", 0.0263, 0.4813, 0], ["Li", "6c", 0.037, 0.791, 0.2287], ["S", "2a", 0, 0, 0.4885], ["S", "2b", "1/3", "2/3", 0.2947], ["S", "2b", "1/3", "2/3", 0.7261], ["O", "2a", 0, 0, 0.3351], ["O", "2b", "1/3", "2/3", 0.1448], ["O", "2b", "1/3", "2/3", 0.8762], ["O", "6c", 0.0983, 0.2119, 0.0383], ["O", "6c", 0.1593, 0.6831, 0.6748], ["O", "6c", 0.2293, 0.7742, 0.347]], "relaxed_in": "r²SCAN", "starting_structure": "a measured one from the Crystallography Open Database"}, "ground_state": {"method": "r²SCAN", "program": "dft", "energy_above_hull_meV_per_atom": 0, "magnetic_order": "none"}, "notes_on_the_results": {"notes": ["The polarisation is given as this route's and not as the crystal's, since the route breaks covalent bonds of O and S, and so doesn't show that a field could reverse the crystal.", "The path has a gap at every point that was calculated.", "The search went on to far references, which take a large shear, or a shift of over 1.2 Å for some atom or 0.56 Å as a root mean square. Their paths' values are printed only for comparison, since a real crystal may well not switch by so long a route.", "A far one, in space group C2/c, lies 561 meV per atom above the crystal. Its unrelaxed path's barrier is 911 meV per atom, and it carries 5.0 μC/cm².", "A far one, in space group C2/c, lies 611 meV per atom above the crystal. It gives no polarisation, since it has no gap, or one under 0.15 eV, in r²SCAN (whose gaps are usually too narrow)."]}, "run_times": {"this_property": ["r²SCAN relaxation, 5 runs (42 atoms): from 15 s (3×3×3 k-mesh, 7 steps) to 35 s (3×3×3 k-mesh, 12 steps) on 16 vCPUs, summing to 1.9 min.", "r²SCAN single point, 3 runs (42 atoms): from 15 s (100 k-points) to 31 s (196 k-points) on 16 vCPUs (AMD EPYC), summing to 63 s.", "r²SCAN single point with band energies, 3 runs (42 atoms): from 21 s (48 k-points, bands at 47 k-points) to 39 s (48 k-points, bands at 109 k-points) on 16 vCPUs, summing to 85 s.", "r²SCAN single point with band energies (42 atoms, 3×3×3 k-mesh, bands at 3 k-points): 21 s on 4 vCPUs (Intel Xeon).", "r²SCAN single point with Berry-phase polarisation, 7 runs (42 atoms, 48 k-points): 24 to 28 s each on 4 vCPUs (Intel Xeon), summing to 3.0 min.", "r²SCAN single point with Berry-phase polarisation, 10 runs (42 atoms, 48 k-points): 13 to 19 s each on 16 vCPUs, summing to 2.7 min.", "The learned potential PET-OMat, screening of polarisation-switching paths (42 atoms, 2 paths): 17 s on 4 vCPUs (Intel Xeon).", "Together these used 2.1 vCPU-hours."]}}